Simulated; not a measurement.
{"formula": "K3NpSb2Se6", "space_group": "C2/m", "property": "Mössbauer parameters", "of": {"nucleus": "121Sb"}, "method": {"name": "r²SCAN+rVV10", "program": "dft", "known_error": "In our tests its isomer shifts missed 16 measured ones by 0.5 mm/s on average, and its quadrupole couplings missed 83 measured ones of various elements, three of them Sb's, by 10% in the median."}, "notes": ["The parameters are for atoms at rest. Velocities are for the γ ray of 37.13 keV. The coupling is eQVzz, for the ground level's tabulated quadrupole moment Q of −543 mb (Stone, IAEA, INDC(NDS)-0833, 2021).", "The hyperfine field rests on the calculated magnetic order, leaves out its orbital and dipolar parts, and isn't given as a value. At Sb in Pd₂MnSb it was 15% too large (Phys. Rev. C 13, OSTI 7362589).", "The isomer shift is against InSb, from the density at the nucleus by a straight line that is fitted to the measured shifts of 16 sites. In our tests that line put InSb itself at +0.47 mm/s, and not at zero. How well it ranks similar crystals hasn't been tested.", "Spin–orbit coupling is left out, which can move the gradients at and beside Np and Sb. In our tests it moved some heavy elements' by next to nothing, and Bi's in Bi₂Se₃ by over half.", "The gradients are those of the magnetic state, whose order, uneven filling of the orbitals or slight distortion can give a site a gradient or an asymmetry that the structure's symmetry forbids.", "The remaining notes are on the crystal's structure and ground state.", "A partly filled 5f shell has several states in r²SCAN, and a calculation can end in one that is up to 0.1 eV per atom above the lowest, with another gap and another ranking of the magnetic orders.", "The ground state's moments on neptunium are the spins alone, without the orbital moments that spin–orbit coupling brings. The real moments on neptunium, and their order, may be quite different, or they may vanish.", "r²SCAN puts the filled 5f levels of neptunium too high and the empty ones too low, so the real gap may be much wider than r²SCAN's.", "With spin–orbit coupling a gap in r²SCAN+rVV10 is usually too narrow, so it needn't be nearer the real one than the gap without.", "r²SCAN+rVV10 can choose the wrong magnetic order, or give one to a crystal that really has none."], "caution": "The crystal's structure or ground state is in some doubt; see the notes after the results.", "structure": {"cell": {"a": 7.324, "b": 12.686, "c": 7.966, "beta": 107.85}, "sites": [["K", "2a", 0, 0, 0], ["K", "4g", 0, 0.3336, 0], ["Np", "2d", 0, 0.5, 0.5], ["Sb", "4h", 0, 0.1668, 0.5], ["Se", "4i", 0.2322, 0, 0.711], ["Se", "8j", 0.2394, 0.3309, 0.711]], "relaxed_in": "r²SCAN+rVV10", "starting_structure": "a calculated one from the Alexandria database"}, "values": {"sites": {"Sb": {"isomer_shift_mm_per_s": -8.36, "quadrupole_coupling_mm_per_s": 0.97, "Vzz_1e21_V_per_m2": -2.21, "asymmetry": 0.0, "Vzz_axis": "at 57° to its shortest bond (to Se)", "contact_hyperfine_field_T": null}}}, "ground_state": {"method": "r²SCAN+rVV10", "program": "dft", "energy_above_hull_meV_per_atom": 16, "magnetic_order": "antiferromagnetic"}, "notes_on_the_results": {"notes": ["At Sb the calculation gives a contact hyperfine field of size 1.8 T.", "By Löwdin's projections, Sb's valence shell holds 1.95 s and 2.34 p electrons, of which the p orbital along the axis of Vzz holds 0.80 electrons, and the two across it 0.77 each on average. These counts move charge from anions to cations, so they compare only between sites with like neighbours, and to about 0.03 electron. In our tests an imbalance of under 0.2 electron followed the gradient poorly. In a few test crystals an s electron was worth about −19 mm/s of shift, and a p electron +1.", "The remaining notes are on the crystal's structure and ground state.", "The ground state's band edges weren't searched for again with spin–orbit coupling, so its gap with that may be too wide."]}, "run_times": {"this_property": ["r²SCAN+rVV10 single point with electric field gradients (24 atoms, 60 k-points, spin-polarised): 2.1 min on 16 vCPUs (Intel Xeon).", "r²SCAN+rVV10 single point (24 atoms, 60 k-points, spin-polarised): 3.2 min on 16 vCPUs (Intel Xeon).", "Together these used 85 vCPU-minutes."]}}